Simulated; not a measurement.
{"formula": "LaHfZn2", "space_group": "P4/mmm", "property": "optical response and colour of a metal", "method": {"name": "r²SCAN", "program": "dft", "known_error": "In our tests on 21 metals, its reflectance near 633 nm missed the measured one by 4 percentage points in the median, but by 19 to 28 in copper, TiN and AuAl₂, and in an earlier test by 38 in VN."}, "notes": ["The spectrum is that of independent particles, without local fields or spin–orbit coupling. The free electrons' damping isn't calculated, but taken as 0.1 eV. The transitions between bands are smeared by 0.1 eV, and their lifetimes, which would smooth peaks and dips, are left out.", "A reflectance is a flat surface's at normal incidence, and the colour is that of its mirror reflection in daylight. They and ε are means over polarisations. The film is free-standing and has that mean ε, and the sunlight is AM1.5G. The sphere is far smaller than the wavelength, and a value for a range is a mean over photon energy. The dip is the lowest clear local minimum from 390 to 750 nm, and its place is only rough.", "r²SCAN misplaces the f levels of La, so the transitions from or to them are unreliable.", "The lowest plasmon is taken as the first energy at which ε₁ rises through zero with an ε₂ under 2, or under 5 if that zero is sharp. The strongest peak of energy loss can lie far higher. Over 8 eV ε₁ often grazes zero, so the plasmon can be many eV wide, and another zero could have counted. Its energy hasn't been tested against measurement."], "values": {"unscreened_plasma_energy_of_free_electrons_eV": 3.69, "least_unscreened_plasma_energy_over_polarisations_eV": 2.7, "polarisation_of_plasmon_and_onset": "across c", "lowest_plasmon_eV": 12.97, "interband_onset_eV": null, "reflectance_percent": {"450 nm": 59, "550 nm": 52, "633 nm": 53, "650 nm": 54}, "permittivity_at_633_nm": {"ε1": -0.63, "ε2": 19}, "dip_in_reflectance": {"wavelength_nm": 550, "reflectance_percent": 52}, "interband_ε2": {"0.5 eV": 31, "0.75 eV": 31, "1 eV": 35, "1.25 eV": 34, "1.5 eV": 30, "2 eV": 19, "3 eV": 14, "5 eV": 5.1}, "plasmonic_quality_−ε1/ε2_at_633_nm": 0.03, "colour_CIELAB": {"L*": 78, "a*": 3, "b*": -6, "C*": 7}, "sunlight_absorbed_by_an_opaque_piece_percent": 42, "daylight_through_a_10_nm_film_percent": 23, "width_of_hyperbolic_range_eV": 0.0, "absorption_of_a_small_sphere_in_water_um2_per_um3": {"400 to 700 nm": 13, "700 to 1350 nm": 4.7}, "mean_interband_ε2_from_800_to_2500_nm": 33}, "structure": {"cell": {"a": 3.435, "c": 7.284}, "sites": [["La", "1a", 0, 0, 0], ["Hf", "1b", 0, 0, 0.5], ["Zn", "2h", 0.5, 0.5, 0.3004]], "relaxed_in": "r²SCAN", "starting_structure": "a calculated one from the Alexandria database"}, "ground_state": {"method": "r²SCAN", "program": "dft", "energy_above_hull_meV_per_atom": 86, "magnetic_order": "none"}, "notes_on_the_results": {"notes": ["The free electrons' plasma energy is 3.69 eV (4.1 across c and 2.7 along c). The plasmon is given for light polarised across c, where the crystal conducts best. That polarisation's ε₁ first rises through zero at 0.83 eV, but with an ε₂ of 29 that is too damped to count as a plasmon. The lowest zero that is sharp, or has little loss, is the plasmon at 12.97 eV. By axis, the lowest plasmons are: none under 8 eV (a zero at 0.83 eV is too damped) across c and 5.25 eV (a zero at 0.46 eV is too damped) along c.", "Up to 8 eV, the mean ε₂ of the transitions between bands has local peaks of 36 at 1.1 eV, 7.6 at 5.4 eV and 6.0 at 7.3 eV. For light polarised across c, the ε₂ of the transitions between bands is already over 1 at 0.3 eV, the lowest energy that is looked at, so no onset is given. A clear window, in which it stays under 1 just above the plasmon, is looked for only where the plasmon lies under 5 eV.", "At 633 nm, by axis, ε is −2.2 + 22i across c and 2.5 + 14i along c. Depending on the polarisation, it reflects 57% across c and 46% along c, a contrast of 12 points by the unrounded values.", "Between 0.5 and 5 eV, a small sphere of it in water absorbs with its most prominent peak at 4.86 eV, where its cross-section for each volume is 86 μm² per μm³ and ε is −2.2 + 4.8i for the polarisation that absorbs most. The sphere's plasmon needs ε₁ near −3.5 and a small ε₂.", "From 1.86 eV to 2.62 eV, ε₁ is negative for one polarisation and positive for another, and that is the widest of several such stretches. But to count as hyperbolic it has to be larger in size than ε₂ in both, and no such range is 0.05 eV wide. Within that stretch it comes nearest at 2.08 eV, where ε is −2.5 + 20i across c and 5.3 + 15i along c."]}, "run_times": {"this_property": ["r²SCAN single point with independent-particle optics (4 atoms, 648 k-points, 324-point k-mesh for the optics, 75 bands, k·p interpolation between the k-points): 33 s on 4 vCPUs (Intel Xeon)."]}}